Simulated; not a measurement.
{"material": "amorphous SiO₂/largely crystalline HfO₂ with an oxide layer of 50% V and 50% Y", "family": "dipole layers between amorphous silica and largely crystalline hafnia", "design": {"dopant": "V", "codopant": "Y", "share": 50}, "added_cations_1e14_per_cm2": {"V": 3.63, "Y": 3.63}, "method": "Learned potentials made this structure. NEP89 quenched the two films, and PET-MAD relaxed them, and then, with every mass set to 25 u, melted the middle of the stack at 5000 K, held it at 3200 K for 4.5 ps, cooled it to 1400 K in 9 ps and then to 100 K, and relaxed it. r²SCAN at 500 eV (PAW, Γ point, dipole correction) then relaxed it for up to 12 steps, towards 0.12 eV/Å. Atoms tagged 0 stayed where the potentials put them, and those tagged 2 moved as one body. The undoped stacks' and crystalline oxides' values were calculated beforehand in the DFT code, with the same PAW files. A threshold shift is the vacuum step of a blank, which is the same stack with a layer of HfO₂, less this stack's.", "check_against_measurements": "This method missed its check: for six elements, differences between mean shifts were 0.32 V off, where 0.25 was allowed and predicting no change gives 0.44. That supports a large change's direction, and not its size. The other quantities are unchecked. No measured shift was compared for V. Measured with Y alone, in other stacks: −0.14 V for 0.1 nm of its oxide, and −0.22 V for 0.7 nm (Zheng et al., IEEE Transactions on Electron Devices, 2022).", "limits": "There is no silicon channel, gate metal or fixed charge, and the layer was put at the interface by hand. The potentials have no explicit long-range electrostatics. PET-MAD's energies favour large dipoles more than r²SCAN's do, so it probably exaggerates differences between layers. The slab's free faces can set its gap. The melt's height is fixed by an assumed volume for each oxide, which the added thickness mostly repeats.", "note": "This is one small glass. Its step scatters from glass to glass by 0.6 to 1.2 V, depending on the layer, so only the mean of many is a prediction. A state's shares are as the DFT code divides it among the atoms, and another division would give other shares.", "zero_of_the_shifts": "The blank only adds HfO₂ to HfO₂, which should shift nothing, yet its vacuum step lies 0.26 ± 0.05 V from that of the stack with no layer, for an unknown cause. So the zero of these shifts is unsure by about that much, and those from the blank were mostly more negative than the measured ones. This layer's mean shift is negative from the blank and positive from the stack with no layer, so the calculation doesn't show which way it moves a threshold.", "threshold_shift_of_all_cells_V": {"mean": -0.261, "standard_error": 0.068, "cells": 127, "mean_from_the_stack_with_no_layer": 0.007}, "r2SCAN": {"vacuum_step_hafnia_less_silica_eV": -1.433, "slab_gap_eV": 1.929, "highest_filled_state_shares": {"Si": 0.04, "O": 0.95, "Hf": 0.0, "Y": 0.0, "V": 0.0}, "lowest_empty_state_shares": {"Si": 0.01, "O": 0.27, "Hf": 0.01, "Y": 0.0, "V": 0.71}, "threshold_shift_V": -0.168, "largest_force_left_eV_per_angstrom": 1.769, "dopants": {"V": {"effective_coordination_number": 3.92, "oxygen_bond_angstrom": 1.723, "share_of_its_oxygens_on_Si": 0.12, "share_of_its_oxygens_on_Hf": 0.5}, "Y": {"effective_coordination_number": 5.83, "oxygen_bond_angstrom": 2.269, "share_of_its_oxygens_on_Si": 0.48, "share_of_its_oxygens_on_Hf": 0.35}}, "Si_O_Si_bridges": 43, "oxygens_on_one_Si": 11, "O_O_bonds": 0}, "structure_from_the_learned_potentials": {"cell_angstrom": [10.5, 10.5, 29.0], "elements": "Si Si Si Si O Si O O O O O O O O Si O Si O O O O Si Si O Si O Si Si O Si O Si O O Si O O Si Si O Si O O O Si O Si O O O O O O O O Si O O O Si O O O O O O Si O O O Si O O O O Hf Hf Hf O O Hf O Hf O Hf O O Hf O O Hf Hf O O Hf Hf O O Hf Hf O O O O Hf O O Hf O Hf O O Hf O O O O O O O Hf O O O O Hf Hf O O O O O Hf Hf O O O O O O O O Hf Hf O O Y O O O O O V O Y O V O V Y O Y O V O O O O", "tags": "101101010100101010011001100100000010100100011100110111110010110101011110122222222111122111122121111111221112212121212212111211212211122212122222111111111111111111111111", "positions_angstrom": [[5.731, 0.31, 12.815], [0.029, 0.477, 6.058], [3.568, 2.143, 11.599], [1.344, 1.1, 9.732], [0.359, 4.674, 5.419], [9.337, 2.581, 10.937], [9.82, 3.483, 7.441], [8.604, 1.261, 11.598], [0.684, 6.24, 7.628], [7.892, 10.407, 16.521], [0.181, 1.954, 5.406], [3.672, 9.9, 7.71], [8.404, 7.714, 9.985], [10.15, 7.222, 5.43], [3.979, 4.229, 9.198], [7.643, 7.976, 5.508], [9.362, 6.377, 9.969], [6.54, 6.491, 7.306], [8.519, 3.264, 5.138], [6.512, 10.082, 11.525], [3.376, 3.551, 15.883], [5.299, 6.483, 8.318], [2.772, 0.63, 7.108], [2.362, 1.252, 11.001], [8.109, 10.296, 11.136], [7.267, 3.893, 7.36], [9.726, 9.904, 8.579], [0.047, 4.03, 13.454], [4.418, 3.445, 7.809], [9.18, 8.419, 5.934], [9.658, 9.838, 5.258], [4.358, 3.107, 6.239], [4.987, 6.878, 5.227], [2.139, 1.494, 8.337], [1.638, 6.369, 8.931], [1.559, 10.446, 6.266], [4.178, 0.853, 15.466], [0.732, 6.16, 5.998], [6.57, 6.749, 5.717], [5.046, 7.918, 9.062], [3.713, 6.039, 5.89], [9.44, 8.628, 7.553], [3.912, 6.239, 7.494], [3.933, 3.279, 10.503], [3.628, 8.861, 8.966], [4.623, 9.675, 13.409], [8.556, 4.02, 8.315], [9.779, 0.637, 7.502], [4.96, 1.428, 11.977], [3.202, 2.685, 13.12], [2.232, 6.563, 5.497], [0.168, 2.136, 10.124], [5.22, 5.306, 9.431], [8.733, 9.082, 12.112], [8.415, 3.264, 9.759], [8.141, 7.541, 11.63], [7.074, 5.351, 5.067], [8.817, 5.601, 8.638], [0.471, 6.481, 10.047], [9.993, 3.36, 5.829], [2.412, 7.788, 8.861], [3.709, 9.567, 10.369], [3.708, 4.437, 5.542], [0.61, 10.121, 9.465], [3.584, 1.677, 6.15], [1.26, 4.93, 12.693], [7.146, 3.866, 5.735], [2.54, 5.025, 9.21], [2.154, 10.094, 14.545], [8.464, 10.196, 9.568], [3.698, 9.917, 14.869], [5.812, 2.971, 5.505], [2.708, 5.64, 17.908], [0.678, 6.641, 23.88], [7.681, 6.64, 23.873], [4.18, 0.022, 22.402], [5.93, 2.686, 23.503], [7.68, 0.024, 22.404], [5.93, 4.157, 22.11], [9.432, 6.685, 21.917], [9.429, 2.686, 23.51], [3.998, 0.164, 20.184], [2.786, 7.064, 16.431], [5.672, 3.156, 14.478], [0.608, 8.968, 18.063], [5.931, 6.684, 21.917], [9.431, 4.157, 22.119], [7.618, 4.272, 18.127], [2.565, 8.107, 18.186], [6.139, 7.907, 17.856], [7.627, 9.448, 18.439], [7.681, 5.272, 22.4], [7.676, 3.834, 23.93], [0.771, 7.434, 16.626], [0.68, 5.274, 22.406], [9.574, 6.339, 16.017], [9.198, 8.094, 17.917], [8.491, 2.899, 19.212], [4.222, 4.224, 17.839], [2.5, 1.347, 19.751], [3.229, 2.932, 18.896], [2.203, 6.838, 14.468], [2.427, 1.437, 21.92], [2.429, 9.41, 22.119], [9.312, 1.326, 19.894], [0.381, 2.058, 17.175], [3.905, 8.788, 16.056], [0.678, 0.024, 22.406], [5.932, 1.434, 21.92], [5.949, 6.781, 19.843], [2.426, 6.688, 21.922], [4.638, 6.08, 16.137], [4.18, 5.272, 22.401], [9.321, 5.453, 18.005], [4.182, 6.639, 23.876], [7.736, 5.404, 20.157], [9.429, 9.408, 22.114], [4.181, 3.831, 23.928], [10.056, 0.539, 15.266], [5.931, 9.406, 22.113], [4.141, 9.513, 18.502], [5.818, 10.465, 18.008], [0.711, 5.598, 20.255], [0.679, 1.391, 23.881], [4.351, 8.033, 19.851], [9.396, 6.681, 19.674], [2.43, 2.686, 23.506], [7.817, 0.095, 20.161], [7.678, 9.082, 23.93], [0.677, 9.084, 23.931], [7.648, 7.948, 19.91], [6.507, 8.053, 15.198], [2.434, 6.627, 19.786], [2.429, 7.936, 23.507], [4.181, 9.081, 23.93], [0.68, 3.834, 23.933], [5.858, 5.354, 18.432], [7.68, 1.391, 23.88], [8.307, 2.576, 16.501], [4.179, 1.389, 23.875], [2.43, 4.158, 22.117], [9.429, 1.437, 21.923], [5.93, 7.934, 23.503], [9.429, 7.935, 23.503], [9.165, 7.692, 14.758], [9.957, 4.963, 14.639], [8.412, 9.575, 14.557], [5.91, 3.146, 17.441], [3.0, 6.988, 11.826], [7.494, 5.814, 16.319], [6.766, 0.584, 13.986], [9.028, 6.154, 11.606], [4.139, 3.61, 14.327], [2.311, 0.074, 18.138], [1.762, 1.559, 15.406], [9.621, 0.11, 18.224], [6.168, 6.945, 16.34], [0.579, 8.067, 19.759], [9.455, 1.311, 16.672], [4.804, 8.195, 11.583], [0.72, 2.749, 14.086], [6.225, 1.39, 16.2], [4.068, 5.169, 13.502], [2.557, 5.986, 13.075], [0.685, 0.631, 20.293], [6.668, 7.358, 12.141], [4.081, 5.497, 20.274], [9.612, 3.566, 12.177]]}, "structure_after_r2SCAN": {"cell_angstrom": [10.5, 10.5, 29.0], "elements": "Si Si Si Si O Si O O O O O O O O Si O Si O O O O Si Si O Si O Si Si O Si O Si O O Si O O Si Si O Si O O O Si O Si O O O O O O O O Si O O O Si O O O O O O Si O O O Si O O O O Hf Hf Hf O O Hf O Hf O Hf O O Hf O O Hf Hf O O Hf Hf O O Hf Hf O O O O Hf O O Hf O Hf O O Hf O O O O O O O Hf O O O O Hf Hf O O O O O Hf Hf O O O O O O O O Hf Hf O O Y O O O O O V O Y O V O V Y O Y O V O O O O", "tags": "101101010100101010011001100100000010100100011100110111110010110101011110122222222111122111122121111111221112212121212212111211212211122212122222111111111111111111111111", "positions_angstrom": [[5.663, 0.158, 12.54], [0.029, 0.477, 6.058], [3.556, 2.055, 11.441], [1.299, 1.048, 9.682], [0.359, 4.674, 5.419], [9.231, 2.456, 10.854], [9.82, 3.483, 7.441], [8.373, 1.21, 11.448], [0.684, 6.24, 7.628], [7.775, 10.661, 16.158], [0.181, 1.954, 5.406], [3.672, 9.9, 7.71], [8.48, 7.693, 10.326], [10.15, 7.222, 5.43], [3.94, 4.244, 9.159], [7.643, 7.976, 5.508], [9.327, 6.339, 10.054], [6.54, 6.491, 7.306], [8.519, 3.264, 5.138], [6.428, 9.889, 11.292], [3.398, 3.511, 15.63], [5.299, 6.483, 8.318], [2.772, 0.63, 7.108], [2.326, 1.169, 10.925], [8.042, 10.178, 11.032], [7.267, 3.893, 7.36], [9.726, 9.904, 8.579], [0.123, 3.876, 13.262], [4.418, 3.445, 7.809], [9.18, 8.419, 5.934], [9.658, 9.838, 5.258], [4.358, 3.107, 6.239], [4.987, 6.878, 5.227], [2.139, 1.494, 8.337], [1.609, 6.371, 8.94], [1.559, 10.446, 6.266], [4.053, 0.798, 15.119], [0.732, 6.16, 5.998], [6.57, 6.749, 5.717], [5.07, 7.929, 9.016], [3.713, 6.039, 5.89], [9.44, 8.628, 7.553], [3.912, 6.239, 7.494], [3.899, 3.25, 10.421], [3.615, 8.853, 8.969], [4.525, 9.572, 13.14], [8.556, 4.02, 8.315], [9.779, 0.637, 7.502], [4.972, 1.365, 11.776], [3.164, 2.564, 12.953], [2.232, 6.563, 5.497], [0.073, 2.016, 10.058], [5.184, 5.325, 9.447], [8.726, 9.205, 12.145], [8.365, 3.245, 9.725], [8.346, 7.352, 12.117], [7.074, 5.351, 5.067], [8.817, 5.601, 8.638], [0.46, 6.46, 10.074], [9.993, 3.36, 5.829], [2.405, 7.782, 8.822], [3.735, 9.482, 10.397], [3.708, 4.437, 5.542], [0.622, 10.058, 9.43], [3.584, 1.677, 6.15], [1.31, 4.699, 12.389], [7.146, 3.866, 5.735], [2.492, 4.992, 9.141], [1.999, 10.071, 14.293], [8.421, 10.132, 9.478], [3.558, 9.876, 14.491], [5.812, 2.971, 5.505], [2.691, 5.541, 17.273], [0.577, 6.337, 23.234], [7.58, 6.337, 23.227], [4.08, -0.282, 21.757], [5.829, 2.383, 22.857], [7.579, -0.28, 21.758], [5.829, 3.853, 21.464], [9.332, 6.382, 21.272], [9.328, 2.382, 22.864], [3.845, -0.145, 19.534], [2.678, 6.975, 15.803], [5.656, 3.098, 14.203], [0.427, 8.857, 17.294], [5.83, 6.381, 21.271], [9.33, 3.854, 21.473], [7.543, 4.093, 17.504], [2.375, 7.967, 17.6], [5.872, 7.887, 17.476], [7.469, 9.364, 17.807], [7.58, 4.968, 21.754], [7.575, 3.53, 23.284], [0.664, 7.346, 15.873], [0.58, 4.97, 21.76], [9.357, 6.343, 15.408], [8.92, 8.141, 16.684], [8.336, 2.691, 18.629], [4.083, 4.055, 17.667], [2.322, 1.014, 19.12], [2.888, 2.662, 18.26], [2.286, 6.925, 13.809], [2.326, 1.134, 21.274], [2.328, 9.106, 21.473], [9.272, 1.138, 19.251], [0.088, 1.954, 17.136], [3.81, 8.704, 15.632], [0.577, -0.28, 21.76], [5.831, 1.13, 21.274], [5.916, 6.642, 19.21], [2.326, 6.385, 21.276], [4.604, 6.213, 15.361], [4.079, 4.969, 21.756], [9.214, 5.396, 17.383], [4.081, 6.335, 23.23], [7.552, 5.154, 19.522], [9.328, 9.105, 21.468], [4.08, 3.528, 23.282], [9.993, 0.485, 14.99], [5.83, 9.103, 21.467], [4.083, 9.207, 17.9], [5.67, 10.365, 17.45], [0.63, 5.349, 19.628], [0.579, 1.088, 23.235], [4.136, 7.68, 19.3], [9.341, 6.379, 19.126], [2.329, 2.382, 22.86], [7.739, -0.106, 19.545], [7.578, 8.779, 23.285], [0.576, 8.78, 23.285], [7.71, 7.708, 19.149], [6.691, 8.092, 15.083], [2.329, 6.473, 19.128], [2.328, 7.633, 22.861], [4.08, 8.777, 23.284], [0.579, 3.53, 23.287], [5.824, 5.454, 17.585], [7.579, 1.088, 23.234], [8.183, 2.706, 15.947], [4.078, 1.086, 23.229], [2.329, 3.855, 21.471], [9.329, 1.134, 21.278], [5.83, 7.631, 22.857], [9.328, 7.632, 22.858], [9.031, 7.383, 13.677], [10.028, 4.918, 14.342], [8.309, 9.429, 14.363], [5.765, 2.994, 17.295], [3.123, 6.661, 11.252], [7.387, 5.621, 15.627], [6.711, 0.389, 13.722], [9.028, 5.852, 11.62], [4.108, 3.548, 14.069], [2.08, -0.085, 17.412], [1.785, 1.461, 15.398], [9.496, -0.146, 17.69], [6.102, 6.763, 15.928], [0.284, 7.811, 18.924], [9.267, 1.347, 16.256], [4.951, 7.965, 11.419], [0.771, 2.713, 14.103], [6.054, 1.42, 15.794], [4.045, 5.053, 13.135], [2.579, 5.843, 12.569], [0.573, 0.242, 19.686], [6.715, 7.282, 12.227], [3.997, 5.111, 19.553], [9.601, 3.318, 12.143]]}, "run_times": ["melt and quench of 2 cells with the learned potential PET-MAD, 64 runs (168 atoms): 2,280 to 5,525 s each on 4 vCPUs (AMD EPYC, Intel Xeon).", "r²SCAN relaxation, 128 runs (168 atoms): 89 to 735 s each on 16 vCPUs (AMD EPYC, Intel Xeon).", "HSE06 single point, 4 runs (168 atoms): 454 to 712 s each on 16 vCPUs (AMD EPYC)."]}